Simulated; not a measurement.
{"formula": "FeNi2InC", "space_group": "P4/mmm", "property": "altermagnetism and spin splitting", "method": {"name": "r²SCAN", "program": "our DFT code", "known_error": "Its classing of a given order agreed with a second analysis for all 137 antiferromagnets in our tests, so it is as sure as the calculated order and structure."}, "notes": ["The remaining notes are on the crystal's structure and ground state.", "r²SCAN puts the magnetic metals Cr, Fe and Co too low in energy beside many of their compounds, so one that has been made can seem unstable, most of all where that element is among its competing phases.", "r²SCAN can give a metal moments that are too large, or that the real one lacks, and can choose the wrong order."], "structure": {"cell": {"a": 3.871, "c": 3.86}, "sites": [["Fe", "1a", 0, 0, 0], ["Ni", "2e", 0, 0.5, 0.5], ["In", "1c", 0.5, 0.5, 0], ["C", "1b", 0, 0, 0.5]], "relaxed_in": "r²SCAN", "starting_structure": "a calculated one from the Alexandria database"}, "values": {"is_altermagnet": false, "largest_spin_moment_within_a_sphere_μB": 2.09}, "ground_state": {"method": "r²SCAN", "program": "our DFT code", "energy_above_hull_meV_per_atom": 131, "magnetic_order": "antiferromagnetic"}, "repeats": [{"of": "an analysis of altermagnetism", "report": ["VASP calculated it again in r²SCAN, from its magnetic order and with no atom moved. The largest moment in an atom's sphere is 2.10 μB, where it was 2.09.", "Spin symmetry: it isn't an altermagnet, since a translation takes one spin's atoms to the other's, which makes the two spins' bands the same at every k-point. None of the orders that the ground state searched is one.", "VASP made no search of its own for magnetic orders."], "run_times": {"this_calculation": ["VASP, r²SCAN single point (10 atoms, 48 k-points, spin-polarised, light settings): 3.5 min on 4 vCPUs (Intel Xeon).", "VASP, r²SCAN single point (10 atoms, 350 k-points, spin-polarised): 12 min on 16 vCPUs (AMD EPYC).", "Together these used 3.4 vCPU-hours."]}}], "notes_on_the_results": {"notes": ["In the calculated order, spins are opposed in 2/3 of the Fe–Fe pairs at 3.87 Å and in 2/3 at 5.47 Å. The real crystal's pattern can be another.", "It isn't an altermagnet, since a translation takes one spin's atoms to the other's, which makes the two spins' bands the same at every k-point. None of the orders that were searched is one."]}}